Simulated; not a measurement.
{"material": "amorphous C₅₀Si₅₀ at 2.539 g/cm³", "nominal_atomic_percent": {"C": 50.0, "Si": 50.0}, "how_its_cells_were_made": "Learned potentials (NEPs) cooled 6 melts of about 100 atoms (starting temperature 3500 to 4000 K) at 8.4 to 140 K/ps, at the stated density. Of several coolings of each, the amorphous one of lowest energy was annealed by the learned potential PET-MAD. The amorphous ones were 6 from the NEP fitted to PBEsol. VASP, in r²SCAN+rVV10 without spin, then relaxed each glass's atoms at 0 K. Springs hindered gas molecules from forming while it was hot. The density is an input. So fast a quench leaves far more dangling bonds than a real film has, and the composition may really crystallise or unmix.", "cell": "Number 4 of 6. One cell's values scatter about the glass's.", "atoms_in_the_cell": {"C": 50, "Si": 50}, "structure": {"method": "A learned potential's quench, last relaxed in r²SCAN+rVV10 by our DFT code.", "cubic_cell_side_angstrom": 10.945, "positions_angstrom": {"C": [[10.76, 8.77, 5.48], [6.5, 1.38, 7.62], [4.67, 8.66, 2.62], [6.84, 6.48, 2.44], [6.74, 4.77, 7.06], [7.73, 7.36, 5.53], [0.82, 6.33, 0.85], [8.49, 4.4, 4.31], [6.31, 3.43, 1.93], [2.28, 1.06, 10.35], [3.27, 2.63, 2.09], [2.38, 7.59, 6.72], [5.83, 9.98, 5.46], [0.42, 1.84, 2.4], [1.92, 7.67, 3.5], [2.75, 4.13, 10.31], [3.83, 5.63, 1.99], [8.4, 1.12, 1.46], [8.71, 7.01, 0.23], [10.31, 2.37, 10.83], [8.8, 10.4, 6.3], [5.48, 0.33, 2.45], [1.52, 2.76, 7.72], [2.2, 9.23, 0.86], [10.62, 9.83, 2.62], [2.52, 10.79, 3.42], [9.18, 4.41, 1.39], [4.72, 6.65, 4.92], [9.04, 2.51, 6.96], [4.99, 2.37, 10.3], [1.04, 4.71, 3.47], [9.82, 6.86, 3.28], [10.16, 5.23, 6.29], [4.01, 5.03, 7.63], [4.34, 10.4, 9.04], [0.76, 10.5, 7.52], [7.69, 1.39, 4.22], [0.01, 8.94, 10.28], [3.82, 0.45, 7.84], [7.83, 3.12, 9.8], [5.32, 7.53, 7.91], [7.69, 9.43, 3.37], [9.51, 7.78, 8.08], [4.65, 3.41, 4.65], [10.62, 4.86, 9.12], [2.64, 6.75, 9.76], [5.79, 5.48, 10.39], [9.04, 0.16, 9.18], [6.01, 8.58, 10.87], [4.54, 2.03, 4.81]], "Si": [[0.71, 1.26, 0.44], [5.08, 0.7, 6.34], [7.39, 3.08, 7.88], [2.05, 1.03, 8.22], [6.87, 6.94, 0.46], [9.45, 3.96, 10.4], [1.6, 3.16, 2.79], [9.93, 6.21, 1.44], [10.63, 10.68, 5.78], [1.29, 5.33, 10.22], [8.49, 2.69, 5.11], [7.6, 10.62, 4.94], [4.54, 3.88, 2.66], [1.53, 7.84, 10.82], [3.43, 6.86, 8.02], [3.32, 2.48, 0.09], [8.14, 5.49, 5.93], [2.86, 3.82, 8.44], [5.03, 6.82, 2.93], [10.2, 6.14, 7.85], [5.19, 1.18, 8.98], [5.72, 5.69, 8.44], [1.09, 8.79, 6.77], [3.32, 10.46, 10.75], [8.02, 7.55, 3.59], [2.84, 9.14, 2.66], [9.08, 8.5, 6.4], [8.74, 1.43, 10.47], [6.86, 1.63, 2.48], [9.44, 7.97, 9.91], [6.26, 3.58, 10.83], [5.16, 9.78, 1.11], [8.34, 0.73, 7.58], [3.85, 1.09, 3.16], [7.61, 4.68, 2.52], [2.91, 7.24, 5.05], [0.75, 0.3, 3.48], [4.98, 4.84, 5.95], [10.74, 3.55, 7.48], [5.75, 9.81, 3.56], [5.37, 8.86, 9.23], [10.3, 5.25, 4.29], [8.86, 10.49, 2.44], [3.9, 5.58, 10.92], [0.07, 8.24, 3.71], [5.88, 7.96, 6.03], [1.93, 6.03, 2.46], [10.53, 10.18, 8.95], [0.45, 9.94, 0.88], [9.77, 2.56, 1.67]]}}, "density": {"method": "It's an input.", "g_per_cm3": 2.54}, "pressure": {"method": "The static pressure at that density, in r²SCAN+rVV10 by our DFT code.", "known_error": "It was within 1.5 GPa of VASP's in 19 films. It depends on the quench, and isn't a prediction of a deposited film's stress.", "caution": "Some of these results are doubtful; see the notes after them.", "gpa": -13.4, "notes_on_the_results": {"caution": ["At this density the quenched network is strongly stretched, so the values below aren't those of a film that is free of stress."]}}, "thermal_conductivity": {"method": "Calculated by the harmonic theory of Allen and Feldman, in r²SCAN+rVV10 without spin, by our plane-wave PAW DFT code. That relaxed the cell's atoms again at its volume, to 0.003 eV/Å, and found its force constants by perturbation theory, at 500 eV and the k-point (¼, ¼, ¼). They were interpolated to 4×4×4 wavevectors, with the long-ranged forces of the Born charges. A mode's diffusivity sums its couplings to the others by the heat flux, and we gave that sum's delta function a Gaussian's standard deviation of 1.6 meV, which is four spacings of the lower half of the modes. The modes have Bose–Einstein statistics, and the structure is frozen at every temperature. Anharmonicity, the long free paths of sound waves, any electrons' heat and a film's interfaces are left out.", "known_error": "It failed its check, and can read far too low. For 17 films of silicon nitride, silicon and carbon at room temperature, it gave a median 0.7 of the measured value, and 0.4 to 1.0 for eight in ten. It told them apart no better than one constant does. Hydrogenated silicon came out at a third of the measured value, and a bulk diamond-like carbon at under a tenth. Three carbon films read 0.8 to 1.5 at room temperature, and 0.4 to 0.9 at 100 K.", "cautions": ["Some of these results are doubtful; see the notes after them."], "at_300_k_w_per_m_k": 1.3, "along_x_y_and_z_at_300_k_w_per_m_k": [1.29, 1.3, 1.31], "by_temperature_w_per_m_k": {"100 K": 0.515, "150 K": 0.826, "200 K": 1.05, "250 K": 1.2, "300 K": 1.3, "400 K": 1.43, "500 K": 1.5, "600 K": 1.54}, "notes_on_the_results": {"cautions": ["In this cell, halving or doubling the Gaussian changes the value at 100 K by 20%."]}}, "dielectric_response": {"method": "Perturbation theory in r²SCAN+rVV10 by our DFT code, on a shifted 2×2×2 mesh, with the ions' part from the harmonic modes at Γ. One soft mode can dominate that part in a cell.", "known_error": "These weren't checked against measurements, and defect levels in a quenched cell's gap can inflate them. In 16 cells the electronic constant was a median 7% above that of a method in VASP, and the static one 11%.", "electronic_dielectric_constant": 7.95, "static_dielectric_constant": 13.0, "mean_born_charges_e": {"C": -2.66, "Si": 2.66}}, "run_times": ["r²SCAN+rVV10 relaxation, perturbation theory with a field and Allen–Feldman sums in our DFT code (100 atoms): 568 s on 16 vCPUs (AMD EPYC)."]}